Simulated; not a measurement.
{"formula": "Sc2PtAlS", "space_group": "P4/nmm", "property": "electric field gradients and quadrupole couplings", "method": {"name": "r²SCAN", "program": "dft", "known_error": "In our tests on 74 crystals, 83 quadrupole couplings of various elements lay typically 10% from the measured ones, and within 25% four times in five, though small ones can be far off."}, "notes": ["The gradients are for atoms at rest. Vzz is the tensor's principal value of largest size. A coupling is the size of eQVzz/h, for the isotope's tabulated quadrupole moment Q (Stone, IAEA, INDC(NDS)-0833, 2021). A site's number counts its element's sites in the structure's order.", "Spin–orbit coupling is left out, which can move the gradients at and beside Pt. In our tests it moved some heavy elements' by next to nothing, and Bi's in Bi₂Se₃ by over half."], "caution": "Some of these results are doubtful; see the notes after them.", "values": {"sites": {"Sc1": {"Vzz_1e21_V_per_m2": 2.97, "asymmetry": 0.0, "isotope": "45Sc", "quadrupole_coupling_size_MHz": 15.8, "highest_NQR_line_MHz": 3.39}, "Sc2": {"Vzz_1e21_V_per_m2": -3.55, "asymmetry": 0.0, "isotope": "45Sc", "quadrupole_coupling_size_MHz": 18.9, "highest_NQR_line_MHz": 4.05}, "Pt": {"Vzz_1e21_V_per_m2": null}, "Al": {"Vzz_1e21_V_per_m2": -1.96, "asymmetry": 0.0, "Vzz_axis": "along c", "isotope": "27Al", "quadrupole_coupling_size_MHz": 6.93, "highest_NQR_line_MHz": 2.08}, "S": {"Vzz_1e21_V_per_m2": -2.25, "asymmetry": 0.0, "isotope": "33S", "quadrupole_coupling_size_MHz": 3.78, "highest_NQR_line_MHz": 1.89}}}, "structure": {"origin_choice": 2, "cell": {"a": 3.807, "c": 12.386}, "sites": [["Sc", "2c", 0.25, 0.25, 0.1995], ["Sc", "2c", 0.25, 0.25, 0.6169], ["Pt", "2c", 0.25, 0.25, 0.8527], ["Al", "2a", 0.75, 0.25, 0], ["S", "2c", 0.25, 0.25, 0.4054]], "relaxed_in": "r²SCAN", "starting_structure": "a calculated one from the Alexandria database"}, "ground_state": {"method": "r²SCAN", "program": "dft", "energy_above_hull_meV_per_atom": 93, "magnetic_order": "none"}, "notes_on_the_results": {"notes": ["In 10²¹ V/m², Vzz comes out as −18.5 (asymmetry 0.00) at Pt. That isn't given as a value, since it's what is left of large parts that cancel, on which our codes have disagreed.", "By Löwdin's projections, Al's p orbital along the axis of Vzz holds 0.99 electrons, and the two across it 0.73 each on average. These counts move charge from anions to cations, so they compare only between sites with like neighbours, and to about 0.03 electron. In our tests such counts followed large changes of a gradient, but not always those of about 10%.", "At Sc1, Sc2 and S, a coarser mesh of k-points may change the gradient by up to a quarter, or by 0.04 × 10²¹ V/m² where it is small."]}, "run_times": {"this_property": ["r²SCAN single point with electric field gradients, 2 runs (10 atoms): 10 s (1,152 k-points) and 14 s (2,250 k-points) on 16 vCPUs.", "r²SCAN single point (10 atoms, 486 k-points): 17 s on 4 vCPUs (AMD EPYC).", "Together these used 7.5 vCPU-minutes."]}}